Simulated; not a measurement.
{"formula": "Sr2In2O5", "space_group": "Ima2", "property": "Seebeck coefficient against doping and temperature", "of": {"carriers": "electrons"}, "method": {"name": "Boltzmann equation at a constant relaxation time, on r²SCAN's bands with spin–orbit coupling", "program": "The DFT code and BoltzTraP2 26.3.1"}, "notes": ["BoltzTraP2 interpolated the bands from 157 k-points that symmetry leaves distinct, and misses further points near the edges by about 1 meV.", "Each mass is that of one parabolic band with as many electrons and the same conductivity or Seebeck coefficient.", "The values without an axis are for grains of all orientations side by side.", "While one sign of carrier conducts, the coefficient depends on how the relaxation time changes with energy, and not on its length. The second set of values has scattering in proportion to the density of states, which in doped crystals missed measurements by more, nearly always falling short, and sometimes had the wrong sign.", "The highest power factor is sought among the dopings of 10¹⁷ to 10²¹ per cm³ that give the coefficient the carriers' own sign, and leave the Fermi level within 0.5 eV of the gap.", "Doping only moves the Fermi level in the static crystal's bands, which is crude at 10²¹ per cm³. Phonon drag and polarons are left out, and whether the crystal can be so doped or so heated isn't calculated.", "The remaining notes are on the crystal's structure and ground state.", "The gap of an oxide of Zn, Cd, In or tetravalent Sn in r²SCAN is often half the real one."], "caution": "Some of these results are doubtful; see the notes after them.", "values": {"net_doping_per_cm3": [1e+18, 1e+19, 1e+20, 1e+21], "seebeck_coefficient_microvolt_per_K": {"300 K": [-350, -166, -47, null], "600 K": [-440, -247, -90, null], "900 K": [-495, -299, -127, null]}, "seebeck_coefficient_with_scattering_by_density_of_states_microvolt_per_K": {"300 K": [-299, -125, -26, null], "600 K": [-389, -199, -54, null], "900 K": [-441, -247, -81, null]}, "seebeck_coefficient_by_axis_microvolt_per_K": {"a": {"300 K": [-350, -165, -47, null], "600 K": [-440, -247, -89, null], "900 K": [-494, -298, -125, null]}, "b": {"300 K": [-350, -165, -47, null], "600 K": [-440, -247, -90, null], "900 K": [-495, -299, -127, null]}, "c": {"300 K": [-350, -166, -47, null], "600 K": [-441, -248, -91, null], "900 K": [-496, -301, -128, null]}}, "conductivity_over_relaxation_time_1e18_per_ohm_m_s": {"300 K": [0.084, 0.83, 7.5, null], "600 K": [0.08, 0.79, 7.3, null], "900 K": [0.077, 0.76, 7.1, null]}, "conductivity_over_relaxation_time_by_axis_1e18_per_ohm_m_s": {"a": {"300 K": [0.086, 0.84, 7.6, null], "600 K": [0.082, 0.81, 7.4, null], "900 K": [0.078, 0.77, 7.1, null]}, "b": {"300 K": [0.081, 0.8, 7.2, null], "600 K": [0.077, 0.76, 7.0, null], "900 K": [0.074, 0.73, 6.8, null]}, "c": {"300 K": [0.086, 0.84, 7.7, null], "600 K": [0.082, 0.81, 7.5, null], "900 K": [0.079, 0.78, 7.3, null]}}, "undoped_seebeck_coefficient_microvolt_per_K": {"900 K": -326}, "undoped_seebeck_coefficient_with_scattering_by_density_of_states_microvolt_per_K": {"900 K": -749}, "undoped_seebeck_coefficient_by_axis_microvolt_per_K": {"a": {"900 K": -935}, "b": {"900 K": -279}, "c": {"900 K": -31}}, "undoped_conductivity_over_relaxation_time_1e18_per_ohm_m_s": {"900 K": 0.00065}, "undoped_conductivity_over_relaxation_time_by_axis_1e18_per_ohm_m_s": {"a": {"900 K": 0.00046}, "b": {"900 K": 0.00065}, "c": {"900 K": 0.00084}}, "undoped_carriers_of_each_sign_per_cm3": {"900 K": 5900000000000000.0}, "fermi_level_above_the_conduction_band_bottom_eV": {"300 K": [-0.04, 0.04, 0.22, null], "600 K": [-0.13, 0.0, 0.21, null], "900 K": [-0.25, -0.06, 0.19, null]}, "conductivity_mass_in_electron_masses": {"300 K": [0.34, 0.34, 0.38, null], "600 K": [0.35, 0.35, 0.39, null], "900 K": [0.37, 0.37, 0.4, null]}, "seebeck_mass_in_electron_masses": {"300 K": [0.33, 0.33, 0.34, null], "600 K": [0.33, 0.33, 0.34, null], "900 K": [0.34, 0.34, 0.35, null]}, "highest_power_factor_over_relaxation_time_1e10_W_per_m_K2_s": {"300 K": 2.3, "600 K": 6.4, "900 K": 11}, "doping_at_that_power_factor_per_cm3": {"300 K": 2e+19, "600 K": 5e+19, "900 K": 9e+19}, "seebeck_coefficient_at_that_power_factor_microvolt_per_K": {"300 K": -134, "600 K": -134, "900 K": -136}, "gap_of_these_bands_eV": 1.47}, "structure": {"cell": {"a": 15.862, "b": 6.066, "c": 5.837}, "sites": [["Sr", "8c", 0.107, 0.025, 0], ["In", "4a", 0, 0, 0.4866], ["In", "4b", 0.25, 0.5634, 0.028], ["O", "4b", 0.25, 0.6178, 0.3858], ["O", "8c", 0.0161, 0.7442, 0.2403], ["O", "8c", 0.1385, 0.0782, 0.4436]], "relaxed_in": "r²SCAN", "starting_structure": "a measured one from the Crystallography Open Database"}, "ground_state": {"method": "r²SCAN", "program": "dft", "energy_above_hull_meV_per_atom": 46, "magnetic_order": "none"}, "notes_on_the_results": {"notes": ["The bands have a gap of 1.47 eV, against a gap of 1.47 eV without spin–orbit coupling.", "Within 0.3 eV of their bottom, the conduction bands have minima at Γ (one valley).", "The undoped values hang on the gap, and the coefficient above all on the assumption that electrons and holes have the same relaxation time. At 900 K they hold only for a perfect crystal, since a real one's defects can outnumber so few carriers. At 900 K the coefficient can be tens of μV/K off, since the sums count no state over 18 kT from the Fermi level. At 300 and 600 K the gap is too wide for the sums to give them.", "A null Seebeck coefficient at one doping is where the Fermi level would lie over 0.5 eV beyond the gap, which wasn't calculated."], "on_the_method": {"known_error": "In our only tests with gaps over 1 eV in r²SCAN, on three oxides and TiCoSb, whose gaps reach 2.2 eV, it fell short of all 14 measured coefficients, typically by a third."}}, "run_times": {"this_property": ["r²SCAN+SOC single point with band energies, 3 runs (18 atoms, 32 k-points): from 35 s (bands at 31 k-points) to 50 s (bands at 86 k-points) on 16 vCPUs (AMD EPYC), summing to 2.2 min.", "BoltzTraP2, band interpolation and Boltzmann transport (18 atoms, 14 bands, 157 irreducible k-points): 7 s on 4 vCPUs (AMD EPYC).", "BoltzTraP2, band interpolation and search for valleys (18 atoms, 14 bands, 157 irreducible k-points): 2 s on 4 vCPUs (Intel Xeon).", "Together these used 36 vCPU-minutes."]}}